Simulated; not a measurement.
{"formula": "Sc2Pd5Sn", "space_group": "Pbam", "property": "relaxed structure and formation energy", "method": {"name": "r²SCAN", "program": "dft", "known_error": "On alloys and other crystals with few anions or none in our tests, it missed measured formation enthalpies by 0.05 eV per atom and volumes by 1.5% on average. Its competing phases and elements may have used any of our builds. Put on one zero, their energies agreed within 0.13 meV per atom in nine of ten, but about one magnetic run in fifty ended in another state."}, "notes": ["A learned potential took the relaxation's first steps, and DFT finished it. No distortion of lower symmetry was looked for, except any that an order of spins or orbitals brings, so the crystal may be unstable against one.", "The values with spin–orbit coupling rest on a further run, with no atom moved. All the others leave it out.", "The hull is built from a list of measured and predicted phases of these elements, in the same method. Most of those were relaxed by a learned potential and then loosely by DFT, which in a few left the potential's cell as it was.", "In our tests the cohesive energies of 22 transition metals missed by 0.4 eV per atom on average, and a compound carries its elements' errors in proportion.", "The states at the Fermi level are averaged over about 0.1 eV.", "A label such as Pd1 counts that element's sites, in the structure's order.", "The formation energy is relative to hcp Sc (ferromagnetic in r²SCAN, unlike the real metal; the moments lower that metal by about 40 meV per Sc atom), fcc Pd (ferromagnetic in r²SCAN, unlike the real metal; the moments lower that metal by about 10 meV per Pd atom) and grey Sn.", "Our list of phases has no other structure of this formula, so none was compared.", "r²SCAN puts grey tin, the reference for Sn, about 0.1 eV per atom too far below white tin, the metal (against the real difference in Mehl et al., arXiv:2010.07168). So a metal's formation energy can be about 0.1 eV too high for each Sn atom, as our fit to measured intermetallics also finds, with a wide scatter. That changes its energy above the hull only where elemental Sn is a competing phase."], "values": {"formation_energy_eV_per_atom": -0.83, "energy_above_hull_meV_per_atom": 47, "cohesive_energy_eV_per_atom": 4.81, "band_gap_eV": 0.0, "states_at_fermi_level_per_eV_per_atom": 0.6, "unenhanced_sommerfeld_coefficient_mJ_per_K2_per_mol_of_atoms": 1.41, "density_g_per_cm3": 9.22, "volume_Å3_per_atom": 16.68, "magnetic_order": "none", "formation_energy_with_spin_orbit_eV_per_atom": -0.826, "band_gap_with_spin_orbit_eV": 0.0, "states_at_fermi_level_with_spin_orbit_per_eV_per_atom": 0.6, "dimensions_of_bonding": 3, "is_polar": false, "nearest_neighbours_Å": {"Pd–Sn": 2.71, "Sc–Pd": 2.73, "Pd–Pd": 2.82}, "neighbours": {"Sc": "10 Pd at 2.73 to 2.94 Å and 2 Sn at 3.19 Å [cuboctahedron]", "Pd1": "6 Pd (2 at 2.82 and 4 at 3.00 Å), 4 Sc at 2.83 Å and 2 Sn at 2.84 Å [cuboctahedron]", "Pd2": "2 Sn at 2.71 Å, 4 Sc (1 at 2.73, 1 at 2.76 and 2 at 2.94 Å) and 6 Pd (2 at 2.91 and 4 at 3.00 Å)", "Pd3": "4 Sc at 2.81 Å, 7 Pd at 2.82 to 3.00 Å and 1 Sn at 2.82 Å [cuboctahedron]", "Sn": "8 Pd (4 at 2.71, 2 at 2.82 and 2 at 2.84 Å) and 4 Sc at 3.19 Å [cuboctahedron]"}, "shortest_distances_of_other_pairs_Å": {"Sc–Sc": 3.74}, "lowest_mixture_of_other_formulas": [{"formula": "ScPd3", "space_group": "Pm-3m", "share_of_atoms": 0.5, "formation_energy_eV_per_atom": -0.867, "structure_is_from": "the Materials Project"}, {"formula": "ScPd2Sn", "space_group": "Fm-3m", "share_of_atoms": 0.5, "formation_energy_eV_per_atom": -0.888, "structure_is_from": "the Materials Project"}], "energy_above_that_mixture_meV_per_atom": 47}, "structure": {"cell": {"a": 5.678, "b": 11.184, "c": 4.204}, "sites": [["Sc", "4g", 0.1835, 0.1414, 0], ["Pd", "2b", 0, 0, 0.5], ["Pd", "4g", 0.1995, 0.3851, 0], ["Pd", "4h", 0.0664, 0.7503, 0.5], ["Sn", "2d", 0, 0.5, 0.5]], "relaxed_in": "r²SCAN", "before_relaxation": {"source": "a calculated one from the Alexandria database", "space_group": "Pbam", "cell": {"a": 5.689, "b": 11.324, "c": 4.242}, "sites": [["Sc", "4g", 0.1828, 0.1414, 0], ["Pd", "2b", 0, 0, 0.5], ["Pd", "4g", 0.1978, 0.3851, 0], ["Pd", "4h", 0.0679, 0.7502, 0.5], ["Sn", "2d", 0, 0.5, 0.5]]}}, "notes_on_the_results": {"notes": ["No lower state came from starting with parallel spins."]}, "run_times": {"relaxation_and_ground_state": ["The learned potential PET-MAD, first guess at the structure, which DFT may not use (16 atoms): 13 s on 4 vCPUs (AMD EPYC).", "r²SCAN single point, 2 runs (16 atoms): 11 s (126 k-points, light settings) and 17 s (32 k-points, spin-polarised) on 4 vCPUs (AMD EPYC).", "r²SCAN single point, 3 runs (16 atoms): from 8 s (126 k-points, spin-polarised, light settings) to 15 s (378 k-points) on 16 vCPUs (AMD EPYC), summing to 32 s.", "r²SCAN relaxation (16 atoms, 140 k-points, 5 steps): 23 s on 16 vCPUs (Intel Xeon).", "r²SCAN single point with band energies (16 atoms, 180 k-points, bands at 177 k-points): 26 s on 16 vCPUs (AMD EPYC).", "r²SCAN single point with density of states (16 atoms, 72 k-points, 576-point k-mesh for the density of states): 13 s on 16 vCPUs (AMD EPYC).", "r²SCAN+SOC single point with density of states (16 atoms, 72 k-points, 576-point k-mesh for the density of states): 70 s on 16 vCPUs (Intel Xeon).", "Together these used 46 vCPU-minutes."]}}